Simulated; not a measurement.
{"formula": "YNi4P2", "space_group": "R-3m", "property": "relaxed structure and formation energy", "method": {"name": "r²SCAN", "program": "our DFT code", "known_error": "On compounds other than oxides and halides in our tests, it missed measured formation enthalpies by 0.06 eV per atom and volumes by 1.6% on average. Its competing phases and elements may have used any of our builds. Put on one zero, their energies agreed within 0.13 meV per atom in nine of ten, but about one magnetic run in fifty ended in another state."}, "notes": ["A learned potential took the relaxation's first steps, and DFT finished it. No distortion of lower symmetry was looked for, except any that an order of spins or orbitals brings, so the crystal may be unstable against one.", "The hull is built from a list of measured and predicted phases of these elements, in the same method. Most of those were relaxed by a learned potential and then loosely by DFT, which in a few left the potential's cell as it was.", "In our tests the cohesive energies of 22 transition metals missed by 0.4 eV per atom on average, and a compound carries its elements' errors in proportion.", "The states at the Fermi level are averaged over about 0.1 eV.", "A label such as Ni1 counts that element's sites, in the structure's order.", "The formation energy is relative to hcp Y (ferromagnetic in r²SCAN, unlike the real metal; the moments lower that metal by about 40 meV per Y atom), ferromagnetic fcc Ni and black P (measured enthalpies usually start from red P or else from white P, which lies higher)."], "values": {"formation_energy_eV_per_atom": -0.789, "energy_above_hull_meV_per_atom": 80, "cohesive_energy_eV_per_atom": 5.0, "band_gap_eV": 0.0, "states_at_fermi_level_per_eV_per_atom": 0.6, "unenhanced_sommerfeld_coefficient_mJ_per_K2_per_mol_of_atoms": 1.42, "density_g_per_cm3": 6.94, "volume_Å3_per_atom": 13.17, "magnetic_order": "none", "dimensions_of_bonding": 3, "is_polar": false, "nearest_neighbours_Å": {"Ni–P": 2.23, "Y–P": 2.92}, "neighbours": {"Y": "6 P at 2.92 Å and 8 Ni (6 at 3.07 and 2 at 3.08 Å) [YP₆ octahedron, angles 82 to 98°]", "Ni1": "4 P (1 at 2.24 and 3 at 2.51 Å), 6 Ni (3 at 2.41 and 3 at 2.46 Å) and 1 Y at 3.08 Å [NiP₄ tetrahedron, uneven bonds, angles 100 to 118°; 3 more Ni at 3.00 Å]", "Ni2": "3 P at 2.23 Å, 3 Ni at 2.41 Å and 3 Y at 3.07 Å [4 more Ni at 2.97 to 3.00 Å]", "P": "7 Ni (3 at 2.23, 1 at 2.24 and 3 at 2.51 Å) and 3 Y at 2.92 Å"}, "shortest_distances_of_other_pairs_Å": {"Y–Y": 3.84}, "lowest_mixture_of_other_formulas": [{"formula": "Y2Ni7P4", "space_group": "Pmn2_1", "share_of_atoms": 0.929, "formation_energy_eV_per_atom": -0.935, "structure_is_by_analogy": true}, {"formula": "Ni", "share_of_atoms": 0.071}], "energy_above_that_mixture_meV_per_atom": 80}, "structure": {"cell": {"a": 3.839, "c": 21.679}, "sites": [["Y", "3a", 0, 0, 0], ["Ni", "6c", 0, 0, 0.1421], ["Ni", "6c", 0, 0, 0.4314], ["P", "6c", 0, 0, 0.2456]], "relaxed_in": "r²SCAN", "before_relaxation": {"source": "a calculated one from the Alexandria database", "space_group": "R-3m", "cell": {"a": 3.879, "c": 21.688}, "sites": [["Y", "3a", 0, 0, 0], ["Ni", "6c", 0, 0, 0.1422], ["Ni", "6c", 0, 0, 0.4311], ["P", "6c", 0, 0, 0.2464]]}}, "repeats": [{"of": "relaxation and ground state", "report": ["VASP relaxed YNi₄P₂ again in r²SCAN, from our DFT code's structure but with its own starting spins, with VASP's own PAW files and energies of the elements. Our DFT code's values are in brackets.", "It has space group R-3m, with a = 3.838 Å (3.839 Å), c = 21.676 Å (21.679 Å), and no atom shifted by more than 0.006 Å within the cell.", "Formation energy: −0.785 eV per atom (−0.789).", "Volume: 13.16 Å³ per atom (13.17).", "Gap: 0.00 eV (0.00)."], "run_times": {"this_calculation": ["The learned potential PET-OMat, finite-difference Hessian to precondition DFT's relaxation, 2 runs (7 atoms): 10 to 11 s each on 4 vCPUs (AMD EPYC)."]}}], "notes_on_the_results": {"notes": ["Through its 6 P, Y shares faces with 2 Ni, edges with 6 Y and 6 Ni, and corners with 24 Ni. Through its 4 P, Ni1 shares a face with 1 Y, edges with 6 Ni, and corners with 9 Y and 12 Ni (Ni–P–Ni 84 to 146°). Through its 3 P, Ni2 shares edges with 3 Y and 3 Ni, and corners with 3 Y and 12 Ni (Ni–P–Ni 84 to 146°).", "Another structure of this formula, one from the Materials Project in space group P4_2/mnm, lies 71 meV per atom below the crystal. That structure has a formation energy of −0.860 eV per atom and 12.7 Å³ per atom, and is listed with 14 atoms in its primitive cell. On its own mesh of k-points, that structure's gap is zero in r²SCAN. The Materials Project or the COD lists a sample in that space group.", "No lower state came from starting with parallel or opposed spins."]}, "run_times": {"relaxation_and_ground_state": ["The learned potential PET-OMat, first guess at the structure, which DFT may not use (7 atoms): 11 s on 4 vCPUs (AMD EPYC).", "Our DFT code, r²SCAN single point, 11 runs: from 7 s (7 atoms, 432 k-points, light settings) to 26 s (14 atoms, 196 k-points, spin-polarised, light settings) on 4 vCPUs (Intel Xeon), summing to 2.7 min.", "Our DFT code, r²SCAN single point (14 atoms, 196 k-points, spin-polarised, light settings): 20 s on 16 vCPUs (Intel Xeon).", "Our DFT code, r²SCAN relaxation (7 atoms, 400 k-points, 6 steps): 21 s on 4 vCPUs (Intel Xeon).", "Our DFT code, r²SCAN single point with band energies (7 atoms, 500 k-points, bands at 266 k-points): 24 s on 4 vCPUs (Intel Xeon).", "Together these used 20 vCPU-minutes."]}}